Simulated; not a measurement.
{"formula": "Ba3Cu2Si4", "space_group": "C2/m", "property": "Bader charges", "method": {"name": "r²SCAN, with Bader's analysis of the density", "program": "our DFT code", "known_error": "In our tests on over 100 crystals, our DFT code's and VASP's mean charges of an element differed by 0.01 e in the median, and by about 0.3 e at most, in perchlorates, where our DFT code's match a calculation with all the electrons."}, "notes": ["A Bader charge is not an oxidation state: in a salt it's usually smaller, and in an alloy it also counts how the atoms share the space.", "Our own script averages the atoms' charges, and gives any maximum of the density on a bond between two like atoms of a non-metal or metalloid to those atoms.", "Electrons between the atoms, as in an electride, count as an atom's unless the density has a maximum there."], "values": {"mean_charges_e": {"Ba": 1.23, "Cu": -0.44, "Si": -0.7}, "mean_basin_volumes_Å3": {"Ba": 27.7, "Cu": 20.3, "Si": 26.0}}, "structure": {"cell": {"a": 12.466, "b": 4.121, "c": 8.859, "beta": 91.48}, "sites": [["Ba", "2a", 0, 0, 0], ["Ba", "4i", 0.3338, 0, 0.3358], ["Cu", "4i", 0.3906, 0, 0.7217], ["Si", "4i", 0.0527, 0, 0.3893], ["Si", "4i", 0.2807, 0, 0.938]], "relaxed_in": "r²SCAN", "starting_structure": "a calculated one from the Alexandria database"}, "ground_state": {"method": "r²SCAN", "program": "our DFT code", "energy_above_hull_meV_per_atom": 38, "magnetic_order": "none"}, "run_times": {"this_property": ["Our DFT code, r²SCAN single point with Bader charges (9 atoms, 384 k-points): 15 s on 16 vCPUs (AMD EPYC)."]}}